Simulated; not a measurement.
{"formula": "CsBiSnS3", "space_group": "P2_1/m", "property": "orbital make-up of the electronic states", "method": {"name": "r²SCAN+rVV10, with Löwdin's projections of the states", "program": "our DFT code", "known_error": "In our tests on 61 crystals, our DFT code and VASP agreed within 0.05 eV on a centre and 1 point on a share nine times in ten, but another choice of orbitals often changes a share by 10 to 60% of itself, and typically moves a centre by 0.1 eV, or by 0.3 for an early metal's d and 0.7 for a metal's p."}, "notes": ["Our DFT code projects the states on free atoms' orbitals, made orthogonal by Löwdin's method, and our own script averages over energy, so counts and shares are approximate.", "A shell's centre is the mean energy of the middle 80% of its filled states, over all its element's atoms, and its marks are the means around their 10% and 90% points. Its count includes its share of the bonds, so a formally empty shell has one too.", "Energies are from the valence-band top, and states are counted down to −17 eV. A shell may have gaps between its marks, so its centre is a mean and needn't be a level. Weight in a distant band can pull a mark far out, and the centre too.", "The shares of the highest filled and the lowest empty state are means over any states that are degenerate with them. Those within 0.3 eV can differ, since a flatter band nearby can outweigh that state.", "The rest of the states lies in shells that aren't named, such as most elements' outer s, or in no orbital, as between the atoms. Most metals' empty p shells aren't projected on, so their neighbours' counts and shares take in part of that weight.", "The empty d shell of Cs isn't projected on, so the other atoms' shares take in part of that weight.", "These states are calculated without spin–orbit coupling, which would split Bi 6p, Cs 5p and Sn 5p.", "The remaining notes are on the crystal's structure and ground state.", "Without spin–orbit coupling, the gap in r²SCAN+rVV10 of a compound of Pb, Bi or Po can be far wider than the real one, as it is in PbTe and Bi₂Te₃.", "With spin–orbit coupling a gap in r²SCAN+rVV10 is usually too narrow, so it needn't be nearer the real one than the gap without."], "structure": {"cell": {"a": 8.789, "b": 4.061, "c": 11.56, "beta": 111.32}, "sites": [["Cs", "2e", 0.2208, 0.25, 0.2615], ["Bi", "2e", 0.6268, 0.25, 0.1493], ["Sn", "2e", 0.1476, 0.25, 0.5593], ["S", "2e", 0.1283, 0.25, 0.7718], ["S", "2e", 0.6114, 0.25, 0.9086], ["S", "2e", 0.649, 0.25, 0.407]], "relaxed_in": "r²SCAN+rVV10", "starting_structure": "a calculated one from the Alexandria database"}, "values": {"filled_shells": {"Cs 5p": {"electrons_per_atom": 6.0, "centre_eV": -8.89, "lower_mark_eV": -9.3, "upper_mark_eV": -8.6}, "Bi 6s": {"electrons_per_atom": 2.0, "centre_eV": -10.26, "lower_mark_eV": -14.0, "upper_mark_eV": -2.7}, "Bi 6p": {"electrons_per_atom": 2.1, "centre_eV": null, "lower_mark_eV": null, "upper_mark_eV": -2.8}, "Sn 5s": {"electrons_per_atom": 1.6, "centre_eV": -6.18, "lower_mark_eV": -10.9, "upper_mark_eV": -0.7}, "Sn 5p": {"electrons_per_atom": 2.0, "centre_eV": null, "lower_mark_eV": null, "upper_mark_eV": -1.2}, "S 3p": {"electrons_per_atom": 4.8, "centre_eV": -2.66, "lower_mark_eV": -5.3, "upper_mark_eV": -1.2}}, "shares_within_0.3_eV_of_the_valence_band_top_percent": {"S 3p": 51, "Sn 5s": 27, "Sn 5p": 13, "Bi 6p": 1, "Bi 6s": 1, "the rest": 6}, "shares_within_0.3_eV_of_the_conduction_band_bottom_percent": {"Bi 6p": 35, "Sn 5p": 26, "S 3p": 10, "Sn 5s": 7, "the rest": 22}, "shares_of_the_highest_filled_state_percent": {"S 3p": 54, "Sn 5s": 28, "Sn 5p": 12, "Bi 6p": 1, "the rest": 5}, "shares_of_the_lowest_empty_state_percent": {"Sn 5p": 32, "Bi 6p": 28, "Sn 5s": 8, "S 3p": 5, "the rest": 26}}, "ground_state": {"method": "r²SCAN+rVV10", "program": "our DFT code", "energy_above_hull_meV_per_atom": 34, "magnetic_order": "none"}, "notes_on_the_results": {"notes": ["Part of Bi 6p lies far down, among the s bands, which pull its lower mark down to −12.8 eV, and can pull its centre too, which comes out at −4.84 eV, so neither is given as a value.", "Part of Sn 5p lies far down, among the s bands, which pull its lower mark down to −12.4 eV, and can pull its centre too, which comes out at −4.29 eV, so neither is given as a value.", "The highest energy at which Cs 5p holds most of the states is −8.53 eV, and the next band begins 0.95 eV above that."]}, "run_times": {"this_property": ["Our DFT code, r²SCAN+rVV10 single point with density of states (12 atoms, 54 k-points, 588-point k-mesh for the density of states): 44 s on 16 vCPUs (Intel Xeon)."]}}